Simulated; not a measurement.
{"formula": "NaAu2F7", "space_group": "C2/c", "property": "Mössbauer parameters", "of": {"nucleus": "197Au"}, "method": {"name": "r²SCAN", "program": "dft", "known_error": "Those of linear gold(I) were 11 to 38% too small, and those of square-planar gold(III) up to 1.9 mm/s off, most of all where the measured one is near zero."}, "notes": ["Spin–orbit coupling is left out, which can move the gradients at and beside Au. In our tests it moved some heavy elements' by next to nothing, and Bi's in Bi₂Se₃ by over half.", "The remaining notes are on the crystal's structure and ground state.", "In our tests on compounds of Rh, Ir, Pd, Pt or Au with oxygen or a halogen, the gap in r²SCAN was typically 30 to 50% narrower than HSE06's, which may itself be too wide.", "With spin–orbit coupling a gap in r²SCAN is usually too narrow, so it needn't be nearer the real one than the gap without."], "caution": "The crystal's structure or ground state is in some doubt; see the notes after the results.", "values": {"sites": {"Au": {"isomer_shift_mm_per_s": null, "quadrupole_splitting_mm_per_s": -2.52, "Vzz_1e21_V_per_m2": -22.3, "asymmetry": 0.64, "Vzz_axis": "at 89° to its shortest bond (to F)"}}}, "structure": {"cell": {"a": 9.884, "b": 8.882, "c": 7.543, "beta": 111.41}, "sites": [["Na", "4e", 0, 0.1905, 0.25], ["Au", "8f", 0.1865, 0.4389, 0.8799], ["F", "4e", 0, 0.6715, 0.25], ["F", "8f", 0.1329, -0.0356, -0.0095], ["F", "8f", 0.0848, 0.3973, 0.4424], ["F", "8f", 0.2074, 0.2255, 0.1761]], "relaxed_in": "r²SCAN", "starting_structure": "a guess, made by putting other elements into another crystal's structure, and relaxing or resizing it with learned potentials"}, "ground_state": {"method": "r²SCAN", "program": "dft", "energy_above_hull_meV_per_atom": 20, "magnetic_order": "none"}, "notes_on_the_results": {"notes": ["The parameters are for atoms at rest. Velocities are for the γ ray of 77.3 keV. The splitting has the sign of eQVzz, for the ground level's tabulated quadrupole moment Q of +547 mb (Stone, IAEA, INDC(NDS)-0833, 2021).", "At Au the isomer shift comes out as −0.71 mm/s.", "By Löwdin's projections in the DFT code, Au's d orbitals hold 8.82 electrons, and dxy + dx²−y² − (dxz + dyz)/2 − dz² is −0.90, with z along the axis of Vzz. These counts move charge from anions to cations, so they compare only between sites with like neighbours, and to about 0.03 electron. A positive imbalance makes Vzz more positive, but uneven p orbitals, which aren't counted, often outweigh it.", "The isomer shift is against a source in Pt, from the density at the nucleus by a straight line that is fitted to the measured shifts of 12 sites. It misses those by nearly a fifth of their range, so the shift isn't given as a value.", "The remaining notes are on the crystal's structure and ground state.", "The crystal's relaxation moved far from the starting structure."]}, "run_times": {"this_property": ["r²SCAN single point with electric field gradients (20 atoms, 147 k-points): 37 s on 4 vCPUs (Intel Xeon).", "r²SCAN single point (20 atoms, 147 k-points): 16 s on 16 vCPUs (Intel Xeon).", "Together these used 6.7 vCPU-minutes."]}}